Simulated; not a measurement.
{"formula": "Ni2CoNpO8", "space_group": "Cmmm", "property": "magnetic ground state among collinear orders", "method": {"name": "r²SCAN+U (U = 2.4 eV on Ni and 2.3 eV on Co)", "program": "dft", "known_error": "On oxides and halides with a U in our tests, it told rightly whether a magnet has a net moment or is an antiferromagnet in 158 of 184, missed measured ordered moments by 0.3 μB on average, and gave an order to 10 of 11 that really have none."}, "notes": ["The moments are spins alone, and a site's is that within a sphere whose radius is about 0.4 of its atom's shortest bond.", "A label such as O1 counts that element's sites, in the structure's order.", "The values with spin–orbit coupling rest on a further run, with no atom moved and the spins started along c. All the others leave it out.", "Moments that are too large can reverse the polarisation's sign, as they do in iron."], "caution": "Some of these results are doubtful; see the notes after them.", "values": {"magnetic_order": "ferromagnetic", "kind_of_order_is_decided_in_this_method": true, "net_moment_μB_per_formula_unit": 4.36, "magnetisation_T": 0.4, "site_moments_μB": {"Ni": 1.51, "Co": 0.49, "Np": 0.21, "O1": 0.29, "O2": -0.04, "O3": -0.03}, "spin_polarisation_at_fermi_level_percent": -16, "with_spin_orbit": {"sizes_of_spin_moments_μB": {"Ni": 1.52, "Co": 0.49, "Np": 0.19, "O": {"from": 0.02, "to": 0.3}}, "net_spin_moment_μB_per_formula_unit": 4.4}, "without_it_on_the_same_k_points": {"sizes_of_spin_moments_μB": {"Ni": 1.51, "Co": 0.49, "Np": 0.21, "O": {"from": 0.03, "to": 0.29}}, "net_spin_moment_μB_per_formula_unit": 4.36}, "list_of_orders": [{"order": "parallel spins", "energy_meV_per_magnetic_atom": 0}, {"order": "Co opposed to Ni (spins opposed in none of the Ni–Ni pairs at 2.84 Å, none at 3.19 Å, all of the Co–Ni pairs at 3.48 Å and all at 3.58 Å) (0.3 μB on Co)", "energy_meV_per_magnetic_atom": 18.0}, {"order": "spins opposed in none of the Ni–Ni pairs at 2.84 Å, none at 3.19 Å, none of the Co–Ni pairs at 3.48 Å and half at 3.58 Å", "energy_meV_per_magnetic_atom": 21}, {"order": "spins opposed in all of the Ni–Ni pairs at 2.84 Å, none at 3.19 Å, half of the Co–Ni pairs at 3.48 Å and half at 3.58 Å", "energy_meV_per_magnetic_atom": 50}]}, "structure": {"cell": {"a": 6.352, "b": 6.577, "c": 6.03}, "sites": [["Ni", "4k", 0, 0, 0.2355], ["Co", "2b", 0.5, 0, 0], ["Np", "2c", 0.5, 0, 0.5], ["O", "4g", 0.2093, 0, 0], ["O", "4h", 0.1888, 0, 0.5], ["O", "8n", 0, 0.3093, 0.2375]], "relaxed_in": "r²SCAN+U (U = 2.4 eV on Ni and 2.3 eV on Co)", "starting_structure": "a calculated one from the Alexandria database"}, "ground_state": {"method": "r²SCAN+U", "program": "dft", "energy_above_hull_meV_per_atom": 131}, "notes_on_the_results": {"notes": ["By their coarse meshes of k-points, the list's energies can be several meV off.", "The polarisation is averaged over about 0.1 eV, and is negative since it favours the minority spin.", "This is the lowest state found from 21 collinear starts. The list's distances and energies, per Ni or Co atom, are from rougher runs with fewer k-points, on the structure relaxed from parallel spins. With the two compared states relaxed and with the full k-points, the best other state (spins opposed in none of the Ni–Ni pairs at 2.84 Å, all at 3.19 Å, none of Co–Ni at 3.48 Å and none at 3.58 Å) lies 10.9 meV per Ni or Co atom higher. The list leaves out further states, from +33 up.", "The electrons with a U may settle in several states, and this is the lowest that a search found in this cell. A run that starts from free atoms' orbitals, with high parallel spins, ends instead in an insulator. That lies 28 meV per atom above the lowest state that a search of the orbitals finds, with both on a starting guess that a learned potential had relaxed and DFT hadn't.", "It isn't a half-metal: the minority spin has a gap of 0.36 eV, but the Fermi level lies 0.16 eV below it.", "The crystal comes out as a metal with its U, which suits insulators: a U favours moments, and an order of charges or orbitals that would open a gap can be missed."]}}